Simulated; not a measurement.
{"material": "LaOs₂ on Si(001)", "family": "metallic compounds on silicon and germanium", "design": {"semiconductor": "Si", "face": "(001)", "contact": "LaOs2"}, "name": "LaOs₂ on Si(001)", "semiconductor": "Si", "semiconductor_face": "(001)", "contact": "LaOs2", "contact_structure": "relaxed from COD 1537874", "contact_space_group": "Fd-3m", "spin": "none, so any magnetic order is left out", "terminating_element": null, "segregated_element": null, "method": "Periodic cells of alternating semiconductor and contact, each with two interfaces and its own orientation of the contact, which takes the strain. The learned potential PET-MAD chose each cell's endings and arrangement. Our DFT code then relaxed all but the semiconductor's middle in r²SCAN (PAW, 480 eV). A barrier joins r²SCAN's Fermi level to the bulk's HSE06 band edges through the electrostatic potential in that middle, with spin–orbit coupling in the valence edge. It and the interface energy are means of the cell's two interfaces. The interface energy is against the bulk semiconductor and the strained contact, whose strain energy is the learned potential's, at the chemical potentials given, which are in the middle of any range that is left free, and against the pure element for any added atoms. That with no reservoir has each cell at the potentials that favour it least, of those that the two crystals allow. A relaxation has settled once its forces are under 0.12 eV/Å and the next step promises under 0.03 eV, or once they are under 0.35 eV/Å and two steps have gained under 0.03 eV.", "check_against_measurements": {"summary": "This method failed its comparison with measurements on such contacts. Against published barriers of 12 compound contacts on Si and Ge, half of them sputtered nitrides and most with one reading, it was 0.30 eV off (root mean square). The difference between two contacts was 0.36 eV off, which is worse than the 0.26 eV of predicting none, and had the right sign in only 7 of 18 pairs that differ by 0.2 eV or more. Three of the nitrides, including the worst miss, had an amorphous layer at the interface, which the calculation lacks, but it fails without them too. SiGe and interface energies are unchecked. So these values are this method's, and aren't known to be a real contact's.", "properties": {}}, "notes": ["every interface is clean and at 0 K; the search lets the outer 3 to 4 Å of each crystal mix, which for a reactive metal can take up most or all of the contact, as that may be only 11 Å thick", "the search is short and can miss the lowest arrangement, and the barriers have no image lowering or band bending", "the k-mesh is shifted to leave out the zone's centre, so states at a band's very edge aren't sampled; a negative barrier means that the Fermi level lies in the band, and its size is rough", "VASP supplied the band edges' small steps from the k-mesh to the true extrema, and the spin–orbit shift"], "caution": "Some of these results are doubtful; see the notes after them.", "electron_barrier_eV": 0.23, "hole_barrier_eV": 0.89, "hse06_band_gap_eV": 1.12, "interface_energy_J_per_m2": -0.44, "interface_energy_with_no_reservoir_J_per_m2": -0.41, "values_are": "means over the cells", "cells_without_a_result": 0, "barrier_standard_error_eV": 0.1, "barrier_standard_error_is": "from the difference between a cell's two interfaces", "chemical_potentials_against_the_elements_eV": {"Si": 0.0, "La": -0.05, "Os": -0.02}, "cells": [{"contact_face": "(100)", "contact_strains_percent": [-0.4, -0.4], "area_angstrom2": 59.2, "formula": "La16Os24Si62", "electron_barrier_eV": 0.17, "hole_barrier_eV": 0.95, "interface_energy_J_per_m2": -0.47, "rough_electron_barriers_at_the_semiconductors_upper_and_lower_faces_from_the_field_in_its_middle_eV": [0.02, 0.31], "depth_of_the_deepest_atom_whose_bonding_differs_from_the_bulks_angstrom": 4.3, "k_mesh": [4, 4, 1], "largest_force_eV_per_angstrom": 0.086, "relaxation_settled": true, "thickest_mixed_layer_angstrom": 4.5, "contact_atoms": 40, "contact_atoms_over_3.6_angstrom_from_the_semiconductors": 19, "structure_from_the_learned_potential": {"lattice_angstrom": [[7.693, 0.0, 0.0], [0.0, 7.693, 0.0], [-0.961, 1.571, 33.9]], "species": ["Os", "Os", "Os", "Os", "La", "La", "Si", "Os", "Os", "Os", "La", "Si", "La", "Si", "Si", "Si", "Si", "Si", "Si", "Si", "La", "Si", "Si", "Si", "Si", "Si", "Si", "Si", "Si", "Si", "Si", "Si", "Si", "Si", "Si", "Si", "Si", "Si", "Si", "Si", "Si", "Si", "Si", "Si", "Si", "Si", "Si", "Si", "Si", "Si", "Si", "Si", "Si", "Si", "Si", "Si", "Si", "Si", "Si", "Si", "Si", "Si", "Si", "Si", "Si", "Si", "Si", "La", "Si", "Os", "Si", "Si", "Si", "Si", "Si", "La", "Si", "La", "Os", "Os", "Os", "Os", "La", "La", "Os", "Os", "Os", "Os", "La", "La", "Os", "Os", "Os", "Os", "La", "La", "Os", "Os", "Os", "Os", "La", "La"], "cartesian_positions_angstrom": [[0.944, 0.346, -14.335], [4.798, 4.316, -14.321], [3.041, 2.548, -14.298], [6.904, 6.257, -14.243], [5.89, 1.466, -13.591], [2.037, 5.306, -13.182], [1.02, 2.394, -12.813], [6.948, 4.186, -12.626], [4.903, 6.184, -12.547], [2.839, 0.684, -12.553], [4.178, 3.262, -11.103], [4.786, 0.381, -11.043], [-0.046, 7.03, -10.993], [3.674, 6.082, -10.318], [-0.469, 4.033, -10.298], [2.633, 0.536, -10.071], [1.748, 4.462, -9.74], [5.64, 5.478, -8.949], [5.958, 1.698, -9.158], [2.01, 7.07, -7.452], [1.022, 2.031, -8.104], [5.714, 3.596, -7.563], [5.842, 7.531, -7.625], [1.941, 4.73, -7.352], [3.831, 3.844, -6.143], [3.913, -0.025, -6.168], [-0.081, 3.931, -6.126], [0.02, -0.075, -6.131], [3.846, 5.77, -4.76], [3.846, 1.923, -4.76], [0.0, 5.77, -4.76], [0.0, 1.923, -4.76], [5.77, 1.923, -3.4], [5.77, 5.77, -3.4], [1.923, 1.923, -3.4], [1.923, 5.77, -3.4], [5.77, 3.846, -2.04], [5.77, 7.693, -2.04], [1.923, 3.846, -2.04], [1.923, 7.693, -2.04], [0.0, 0.0, -0.68], [0.0, 3.846, -0.68], [3.846, 0.0, -0.68], [3.846, 3.846, -0.68], [0.0, 1.923, 0.68], [0.0, 5.77, 0.68], [3.846, 1.923, 0.68], [3.846, 5.77, 0.68], [1.923, 5.77, 2.04], [1.923, 1.923, 2.04], [5.77, 5.77, 2.04], [5.77, 1.923, 2.04], [1.923, 7.693, 3.4], [1.923, 3.846, 3.4], [5.77, 7.693, 3.4], [5.77, 3.846, 3.4], [3.846, 3.846, 4.76], [3.846, 0.0, 4.76], [0.0, 3.846, 4.76], [0.0, 0.0, 4.76], [3.822, 5.848, 6.15], [3.781, 1.79, 6.216], [7.778, 5.833, 6.167], [7.742, 1.886, 6.122], [5.816, 6.468, 7.404], [1.87, 1.081, 7.354], [1.973, 6.406, 7.482], [5.677, 3.75, 7.244], [5.668, 0.992, 7.708], [0.048, 2.012, 8.613], [1.505, 3.625, 9.433], [5.153, 7.152, 9.674], [1.919, 5.986, 9.856], [3.873, 4.043, 9.913], [-0.033, 0.118, 10.069], [2.887, 1.196, 10.409], [5.817, 2.038, 10.11], [6.792, 4.912, 10.609], [3.868, 6.023, 11.318], [0.105, 2.081, 11.609], [2.021, 4.049, 11.767], [5.8, 0.185, 11.881], [1.098, 6.964, 12.763], [4.914, 3.158, 12.802], [2.055, 2.125, 13.489], [3.887, 0.329, 13.586], [5.932, 5.984, 13.603], [0.092, 4.124, 13.57], [6.871, 1.211, 14.626], [3.033, 5.087, 14.604], [0.022, 5.906, 15.565], [3.852, 2.025, 15.654], [5.857, 4.046, 15.714], [2.014, 0.208, 15.754], [1.092, 3.116, 16.563], [4.93, 6.957, 16.605], [2.065, 6.012, 17.502], [5.872, 2.098, 17.42], [3.864, 4.087, 17.472], [0.102, 0.278, 17.545], [2.983, 1.144, 18.602], [6.869, 5.028, 18.418]]}, "structure_relaxed_in_r2scan": {"lattice_angstrom": [[7.693, 0.0, 0.0], [0.0, 7.693, 0.0], [-1.296, 1.318, 34.007]], "species": ["Os", "Os", "Os", "Os", "La", "La", "Si", "Os", "Os", "Os", "La", "Si", "La", "Si", "Si", "Si", "Si", "Si", "Si", "Si", "La", "Si", "Si", "Si", "Si", "Si", "Si", "Si", "Si", "Si", "Si", "Si", "Si", "Si", "Si", "Si", "Si", "Si", "Si", "Si", "Si", "Si", "Si", "Si", "Si", "Si", "Si", "Si", "Si", "Si", "Si", "Si", "Si", "Si", "Si", "Si", "Si", "Si", "Si", "Si", "Si", "Si", "Si", "Si", "Si", "Si", "Si", "La", "Si", "Os", "Si", "Si", "Si", "Si", "Si", "La", "Si", "La", "Os", "Os", "Os", "Os", "La", "La", "Os", "Os", "Os", "Os", "La", "La", "Os", "Os", "Os", "Os", "La", "La", "Os", "Os", "Os", "Os", "La", "La"], "cartesian_positions_angstrom": [[1.374, 0.565, -14.421], [5.167, 4.447, -14.353], [3.367, 2.701, -14.356], [7.215, 6.335, -14.391], [6.264, 1.568, -13.7], [2.359, 5.507, -13.186], [1.368, 2.555, -12.826], [7.303, 4.356, -12.706], [5.224, 6.319, -12.589], [3.227, 0.931, -12.493], [4.66, 3.442, -11.124], [5.228, 0.518, -11.148], [0.411, 7.366, -11.047], [4.016, 6.266, -10.393], [-0.016, 4.352, -10.377], [3.181, 0.752, -10.026], [2.169, 4.682, -9.693], [5.922, 5.557, -8.985], [6.145, 1.55, -9.045], [1.887, 7.106, -7.471], [1.312, 2.172, -8.297], [5.765, 3.619, -7.654], [5.785, 7.491, -7.529], [2.004, 4.79, -7.282], [3.91, 3.856, -6.148], [3.828, -0.035, -6.164], [-0.044, 3.908, -6.164], [-0.026, -0.039, -6.106], [3.846, 5.77, -4.76], [3.846, 1.923, -4.76], [0.0, 5.77, -4.76], [0.0, 1.923, -4.76], [5.77, 1.923, -3.4], [5.77, 5.77, -3.4], [1.923, 1.923, -3.4], [1.923, 5.77, -3.4], [5.77, 3.846, -2.04], [5.77, 7.693, -2.04], [1.923, 3.846, -2.04], [1.923, 7.693, -2.04], [0.0, 0.0, -0.68], [0.0, 3.846, -0.68], [3.846, 0.0, -0.68], [3.846, 3.846, -0.68], [0.0, 1.923, 0.68], [0.0, 5.77, 0.68], [3.846, 1.923, 0.68], [3.846, 5.77, 0.68], [1.923, 5.77, 2.04], [1.923, 1.923, 2.04], [5.77, 5.77, 2.04], [5.77, 1.923, 2.04], [1.923, 7.693, 3.4], [1.923, 3.846, 3.4], [5.77, 7.693, 3.4], [5.77, 3.846, 3.4], [3.846, 3.846, 4.76], [3.846, 0.0, 4.76], [0.0, 3.846, 4.76], [0.0, 0.0, 4.76], [3.809, 5.829, 6.102], [3.797, 1.79, 6.24], [7.819, 5.795, 6.139], [7.699, 1.911, 6.144], [5.835, 6.523, 7.228], [1.851, 1.067, 7.323], [1.992, 6.384, 7.495], [5.5, 3.802, 7.66], [5.573, 0.964, 7.802], [0.007, 1.922, 8.628], [1.465, 3.552, 9.435], [5.172, 6.902, 9.582], [1.893, 5.883, 9.856], [3.798, 3.924, 10.062], [-0.01, -0.027, 10.058], [2.915, 1.068, 10.394], [5.864, 1.903, 10.221], [6.852, 4.752, 10.955], [3.857, 5.949, 11.316], [0.179, 1.86, 11.641], [2.013, 3.872, 11.802], [5.84, -0.019, 11.767], [1.113, 6.787, 12.798], [4.855, 2.925, 12.866], [1.939, 2.014, 13.607], [3.942, 0.003, 13.63], [5.778, 5.902, 13.677], [0.106, 3.87, 13.692], [6.827, 0.995, 14.698], [2.968, 4.904, 14.714], [-0.011, 5.771, 15.558], [3.8, 1.834, 15.549], [5.813, 3.883, 15.661], [1.972, 0.051, 15.71], [1.068, 2.951, 16.651], [4.854, 6.772, 16.688], [1.901, 5.937, 17.665], [5.813, 1.98, 17.443], [3.876, 3.892, 17.572], [0.084, 0.094, 17.728], [2.989, 1.014, 18.639], [6.86, 4.853, 18.433]]}}, {"contact_face": "(111)", "contact_strains_percent": [-0.4, -4.2], "area_angstrom2": 74.0, "formula": "La27Os40Si89", "electron_barrier_eV": 0.3, "hole_barrier_eV": 0.82, "interface_energy_J_per_m2": -0.42, "rough_electron_barriers_at_the_semiconductors_upper_and_lower_faces_from_the_field_in_its_middle_eV": [0.16, 0.44], "k_mesh": [6, 2, 1], "largest_force_eV_per_angstrom": 0.108, "relaxation_settled": true, "thickest_mixed_layer_angstrom": 1.3, "contact_atoms": 67, "contact_atoms_over_3.6_angstrom_from_the_semiconductors": 45, "structure_from_the_learned_potential": {"lattice_angstrom": [[3.846, 3.846, 0.0], [-11.539, 7.693, 0.0], [-5.521, 4.17, 42.065]], "species": ["Os", "Os", "Os", "Os", "Os", "Os", "Os", "Os", "Os", "La", "La", "La", "Os", "Os", "Os", "La", "La", "La", "Si", "Si", "Si", "Si", "Si", "Os", "La", "Si", "Si", "Si", "Si", "Si", "Si", "Si", "Si", "Si", "Si", "Si", "Si", "Si", "Si", "Si", "Si", "Si", "Si", "Si", "Si", "Si", "Si", "Si", "Si", "Si", "Si", "Si", "Si", "Si", "Si", "Si", "Si", "Si", "Si", "Si", "Si", "Si", "Si", "Si", "Si", "Si", "Si", "Si", "Si", "Si", "Si", "Si", "Si", "Si", "Si", "Si", "Si", "Si", "Si", "Si", "Si", "Si", "Si", "Si", "Si", "Si", "Si", "Si", "Si", "Si", "Si", "Si", "Si", "Si", "Si", "Si", "Si", "Si", "Si", "Si", "Si", "Si", "Si", "Si", "Si", "La", "La", "Si", "Si", "Si", "Si", "La", "La", "La", "Os", "Os", "Os", "La", "La", "La", "Os", "Os", "Os", "Os", "Os", "Os", "Os", "Os", "Os", "La", "La", "La", "Os", "Os", "Os", "La", "La", "La", "Os", "Os", "Os", "Os", "Os", "Os", "Os", "Os", "Os", "La", "La", "La", "Os", "Os", "Os", "La", "La", "La"], "cartesian_positions_angstrom": [[-1.084, 0.779, -17.865], [0.865, 2.786, -17.864], [-7.514, 7.106, -17.772], [-4.281, 4.085, -17.69], [0.128, 5.346, -17.73], [-5.472, 9.198, -17.736], [-10.076, 7.868, -17.678], [-2.404, 5.93, -17.582], [-4.96, 6.563, -17.569], [-1.79, 3.371, -16.1], [-8.073, 9.724, -16.116], [-6.847, 4.616, -15.844], [-5.941, 7.634, -15.537], [0.47, 1.25, -15.56], [-0.953, 6.388, -15.376], [1.169, 4.176, -15.112], [-8.811, 6.768, -14.56], [-3.93, 5.479, -14.399], [-7.732, 11.49, -13.682], [1.616, 1.72, -13.403], [-1.114, 5.01, -13.339], [-5.842, 7.853, -13.21], [-1.775, 7.235, -13.0], [-7.597, 9.354, -12.703], [-1.671, 2.21, -12.598], [-3.902, 7.608, -11.787], [0.386, 3.959, -11.602], [-3.905, 3.904, -11.508], [-10.8, 7.641, -11.463], [-8.429, 7.573, -11.351], [-7.726, 5.628, -10.292], [-3.898, 5.826, -10.23], [-7.685, 9.519, -10.224], [0.036, 5.82, -10.162], [0.085, 1.948, -10.171], [-5.818, 5.781, -8.883], [-1.945, 5.783, -8.878], [-5.758, 9.519, -8.854], [-1.878, 1.969, -8.83], [-9.561, 9.674, -8.816], [-1.929, 7.702, -7.511], [-9.604, 7.669, -7.53], [-1.914, 3.885, -7.478], [-5.799, 7.655, -7.455], [1.946, 3.89, -7.46], [3.875, 3.848, -6.126], [-3.848, 7.685, -6.128], [-7.715, 7.686, -6.115], [0.007, 3.86, -6.118], [-3.853, 3.849, -6.131], [0.0, 1.923, -4.76], [-7.693, 5.77, -4.76], [-7.693, 9.616, -4.76], [0.0, 5.77, -4.76], [-3.846, 5.77, -4.76], [-5.77, 9.616, -3.4], [-1.923, 5.77, -3.4], [-5.77, 5.77, -3.4], [1.923, 1.923, -3.4], [-1.923, 1.923, -3.4], [-9.616, 7.693, -2.04], [-1.923, 7.693, -2.04], [-5.77, 7.693, -2.04], [1.923, 3.846, -2.04], [-1.923, 3.846, -2.04], [-3.846, 7.693, -0.68], [0.0, 3.846, -0.68], [-3.846, 3.846, -0.68], [-7.693, 7.693, -0.68], [3.846, 3.846, -0.68], [-7.693, 5.77, 0.68], [0.0, 5.77, 0.68], [-3.846, 5.77, 0.68], [-7.693, 9.616, 0.68], [0.0, 1.923, 0.68], [-1.923, 5.77, 2.04], [1.923, 1.923, 2.04], [-1.923, 1.923, 2.04], [-5.77, 5.77, 2.04], [-5.77, 9.616, 2.04], [-1.923, 7.693, 3.4], [1.923, 3.846, 3.4], [-1.923, 3.846, 3.4], [-5.77, 7.693, 3.4], [-9.616, 7.693, 3.4], [0.0, 3.846, 4.76], [-7.693, 7.693, 4.76], [3.846, 3.846, 4.76], [-3.846, 3.846, 4.76], [-3.846, 7.693, 4.76], [0.026, 5.771, 6.145], [-7.731, 9.616, 6.134], [-0.102, 1.946, 6.15], [-3.766, 5.756, 6.115], [-7.656, 5.762, 6.067], [-5.722, 5.669, 7.374], [-5.721, 9.57, 7.4], [1.827, 2.054, 7.458], [-1.863, 5.662, 7.529], [-1.985, 2.015, 7.641], [-9.718, 7.723, 8.642], [-1.834, 7.612, 8.749], [-5.733, 7.56, 8.724], [1.809, 3.933, 8.96], [-1.946, 3.924, 9.169], [-7.703, 9.604, 9.782], [-7.574, 5.612, 9.966], [-4.116, 4.43, 10.359], [0.048, 3.935, 10.552], [-4.651, 6.733, 10.72], [-9.607, 7.743, 10.958], [-0.861, 1.024, 11.877], [-1.931, 6.159, 11.844], [-7.049, 7.563, 12.627], [-4.959, 5.275, 12.664], [0.102, 3.99, 12.908], [-6.401, 10.433, 12.87], [-2.863, 3.164, 13.151], [-9.352, 9.574, 13.424], [-4.085, 8.298, 13.475], [-3.544, 5.646, 14.904], [-11.31, 7.703, 15.079], [-1.036, 5.17, 15.039], [-5.367, 3.816, 14.96], [1.59, 4.527, 15.03], [-0.409, 2.506, 15.024], [-6.089, 6.384, 15.222], [-8.718, 6.942, 15.231], [-6.67, 8.99, 15.251], [-9.337, 9.585, 16.827], [-4.072, 8.212, 16.864], [-2.875, 3.172, 16.776], [-7.133, 7.419, 17.383], [-1.974, 6.148, 17.348], [-0.784, 1.021, 17.422], [-6.309, 10.43, 18.015], [-4.958, 5.266, 17.952], [0.097, 4.002, 17.93], [-7.553, 6.057, 19.679], [-2.408, 4.758, 19.672], [2.692, 3.473, 19.662], [-5.76, 7.834, 19.667], [-0.623, 6.53, 19.636], [0.652, 1.425, 19.706], [-8.372, 8.641, 19.803], [-3.218, 7.354, 19.784], [-1.956, 2.216, 19.772], [-6.343, 10.439, 21.492], [-5.003, 5.303, 21.421], [0.127, 3.996, 21.464], [-4.177, 8.335, 21.977], [-2.871, 3.189, 21.984], [-9.357, 9.571, 22.038], [-7.226, 7.512, 22.584], [-2.019, 6.169, 22.559], [-0.786, 1.016, 22.645]]}, "structure_relaxed_in_r2scan": {"lattice_angstrom": [[3.846, 3.846, 0.0], [-11.539, 7.693, 0.0], [-5.311, 4.331, 42.199]], "species": ["Os", "Os", "Os", "Os", "Os", "Os", "Os", "Os", "Os", "La", "La", "La", "Os", "Os", "Os", "La", "La", "La", "Si", "Si", "Si", "Si", "Si", "Os", "La", "Si", "Si", "Si", "Si", "Si", "Si", "Si", "Si", "Si", "Si", "Si", "Si", "Si", "Si", "Si", "Si", "Si", "Si", "Si", "Si", "Si", "Si", "Si", "Si", "Si", "Si", "Si", "Si", "Si", "Si", "Si", "Si", "Si", "Si", "Si", "Si", "Si", "Si", "Si", "Si", "Si", "Si", "Si", "Si", "Si", "Si", "Si", "Si", "Si", "Si", "Si", "Si", "Si", "Si", "Si", "Si", "Si", "Si", "Si", "Si", "Si", "Si", "Si", "Si", "Si", "Si", "Si", "Si", "Si", "Si", "Si", "Si", "Si", "Si", "Si", "Si", "Si", "Si", "Si", "Si", "La", "La", "Si", "Si", "Si", "Si", "La", "La", "La", "Os", "Os", "Os", "La", "La", "La", "Os", "Os", "Os", "Os", "Os", "Os", "Os", "Os", "Os", "La", "La", "La", "Os", "Os", "Os", "La", "La", "La", "Os", "Os", "Os", "Os", "Os", "Os", "Os", "Os", "Os", "La", "La", "La", "Os", "Os", "Os", "La", "La", "La"], "cartesian_positions_angstrom": [[-0.994, 0.761, -17.88], [0.845, 2.635, -17.908], [-7.466, 7.05, -17.787], [-4.421, 3.88, -17.591], [0.145, 5.239, -17.844], [-5.467, 9.058, -17.812], [-9.936, 7.821, -17.764], [-2.411, 5.907, -17.617], [-4.896, 6.353, -17.713], [-1.846, 3.393, -16.137], [-7.946, 9.743, -16.189], [-6.915, 4.548, -15.886], [-5.847, 7.53, -15.621], [0.548, 1.342, -15.58], [-1.029, 6.33, -15.284], [1.21, 4.236, -15.228], [-8.685, 6.832, -14.725], [-4.069, 5.449, -14.342], [-7.55, 11.533, -13.767], [1.64, 1.784, -13.398], [-1.27, 4.857, -13.291], [-5.916, 8.03, -13.309], [-1.82, 7.117, -12.938], [-7.645, 9.535, -12.644], [-1.66, 1.978, -12.513], [-3.976, 7.592, -11.805], [0.182, 3.936, -11.528], [-3.845, 3.864, -11.544], [-10.713, 7.682, -11.435], [-8.376, 7.657, -11.323], [-7.704, 5.651, -10.35], [-3.901, 5.793, -10.25], [-7.673, 9.558, -10.162], [0.016, 5.835, -10.125], [0.08, 1.937, -10.118], [-5.82, 5.764, -8.906], [-1.967, 5.794, -8.864], [-5.724, 9.527, -8.874], [-1.887, 1.954, -8.792], [-9.551, 9.672, -8.788], [-1.943, 7.712, -7.502], [-9.596, 7.66, -7.533], [-1.915, 3.891, -7.469], [-5.792, 7.652, -7.483], [1.938, 3.878, -7.436], [3.883, 3.844, -6.125], [-3.862, 7.683, -6.129], [-7.706, 7.689, -6.124], [0.004, 3.86, -6.108], [-3.863, 3.85, -6.134], [0.0, 1.923, -4.76], [-7.693, 5.77, -4.76], [-7.693, 9.616, -4.76], [0.0, 5.77, -4.76], [-3.846, 5.77, -4.76], [-5.77, 9.616, -3.4], [-1.923, 5.77, -3.4], [-5.77, 5.77, -3.4], [1.923, 1.923, -3.4], [-1.923, 1.923, -3.4], [-9.616, 7.693, -2.04], [-1.923, 7.693, -2.04], [-5.77, 7.693, -2.04], [1.923, 3.846, -2.04], [-1.923, 3.846, -2.04], [-3.846, 7.693, -0.68], [0.0, 3.846, -0.68], [-3.846, 3.846, -0.68], [-7.693, 7.693, -0.68], [3.846, 3.846, -0.68], [-7.693, 5.77, 0.68], [0.0, 5.77, 0.68], [-3.846, 5.77, 0.68], [-7.693, 9.616, 0.68], [0.0, 1.923, 0.68], [-1.923, 5.77, 2.04], [1.923, 1.923, 2.04], [-1.923, 1.923, 2.04], [-5.77, 5.77, 2.04], [-5.77, 9.616, 2.04], [-1.923, 7.693, 3.4], [1.923, 3.846, 3.4], [-1.923, 3.846, 3.4], [-5.77, 7.693, 3.4], [-9.616, 7.693, 3.4], [0.0, 3.846, 4.76], [-7.693, 7.693, 4.76], [3.846, 3.846, 4.76], [-3.846, 3.846, 4.76], [-3.846, 7.693, 4.76], [0.039, 5.777, 6.137], [-7.738, 9.607, 6.122], [-0.092, 1.946, 6.143], [-3.757, 5.76, 6.109], [-7.65, 5.762, 6.082], [-5.697, 5.64, 7.382], [-5.749, 9.586, 7.397], [1.826, 2.049, 7.459], [-1.847, 5.688, 7.514], [-1.968, 2.01, 7.629], [-9.898, 7.74, 8.688], [-1.826, 7.598, 8.789], [-5.723, 7.558, 8.73], [1.849, 3.934, 8.927], [-1.907, 3.941, 9.133], [-7.744, 9.561, 9.806], [-7.621, 5.625, 9.865], [-4.015, 4.446, 10.317], [0.091, 3.914, 10.499], [-4.53, 6.701, 10.718], [-9.612, 7.67, 11.008], [-0.842, 1.044, 11.88], [-1.801, 6.184, 11.852], [-6.992, 7.528, 12.574], [-4.865, 5.23, 12.659], [0.21, 4.053, 12.841], [-6.396, 10.352, 12.907], [-2.7, 3.246, 13.252], [-9.408, 9.556, 13.425], [-4.022, 8.306, 13.504], [-3.392, 5.735, 14.95], [-11.312, 7.604, 15.036], [-0.844, 5.264, 15.025], [-5.269, 3.899, 14.955], [1.696, 4.568, 15.08], [-0.336, 2.605, 15.046], [-5.984, 6.385, 15.186], [-8.688, 7.05, 15.22], [-6.741, 8.969, 15.247], [-9.424, 9.571, 16.839], [-4.08, 8.273, 16.857], [-2.786, 3.302, 16.814], [-7.181, 7.389, 17.418], [-1.935, 6.244, 17.368], [-0.824, 1.036, 17.457], [-6.35, 10.385, 18.02], [-4.926, 5.325, 17.989], [0.176, 4.093, 17.989], [-7.467, 6.189, 19.691], [-2.295, 4.915, 19.68], [2.797, 3.539, 19.705], [-5.6, 7.934, 19.794], [-0.466, 6.669, 19.715], [0.751, 1.511, 19.768], [-8.357, 8.643, 19.812], [-3.156, 7.455, 19.803], [-1.822, 2.35, 19.826], [-6.243, 10.501, 21.525], [-4.87, 5.402, 21.478], [0.27, 4.13, 21.504], [-4.003, 8.393, 22.18], [-2.688, 3.301, 22.052], [-9.246, 9.707, 22.124], [-7.133, 7.624, 22.682], [-1.813, 6.274, 22.636], [-0.614, 1.111, 22.704]]}}], "notes_on_the_results": {"notes": ["at electron barriers under 0.11 eV the Fermi level is inside r²SCAN's own conduction band, whose electrons may hold the barrier up", "in 1 of its 2 cells the two crystals have mixed, so the interface isn't abrupt: the barrier there is that of the mixed layer found, and not of the contact's own crystal and face, and the interface energy includes the heat of that reaction, as far as this thin cell and short search let it go"]}, "run_times": ["structure search with the learned potential PET-MAD, 2 runs (102 to 156 atoms): 369 to 561 s each on 16 vCPUs (Intel Xeon).", "r²SCAN relaxation in our DFT code, 2 runs (102 to 156 atoms): 398 to 1,257 s each on 16 vCPUs (AMD EPYC, Intel Xeon).", "r²SCAN single point in our DFT code (102 atoms): 257 s on 16 vCPUs (AMD EPYC).", "r²SCAN single point in our DFT code (156 atoms): 239 s on 16 vCPUs (AMD EPYC)."]}